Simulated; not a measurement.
{"formula": "Ba3Si2B6O16", "space_group": "P-1", "property": "point defect", "of": {"defect": "Si on B's site", "site": ["B", "2i", 0.3167, 0.7597, 0.296]}, "method": {"name": "HSE06 supercell at one k-point, with the atoms held where r²SCAN left them after a search in PBEsol, and corrected for its size", "program": "VASP 6.6.1, with our DFT code for the band gap and the permittivities, and pydefect 0.10.1 for the correction"}, "notes": ["Only the nearest neighbours are listed, so longer bonds may be left out.", "The remaining notes are on the crystal's structure and ground state.", "The gap in r²SCAN is typically 20 to 30% too narrow, by our tests."], "caution": "Some of these results are doubtful; see the notes after them.", "values": {"host_band_gap_eV": 7.37, "stable_charges": [1, -1, -3], "further_charges_may_be_stable": true, "transition_levels": [{"charges": "+1/-1", "above_valence_band_eV": 5.32, "below_conduction_band_eV": 2.05}, {"charges": "-1/-3", "above_valence_band_eV": 6.82, "below_conduction_band_eV": 0.55}]}, "structure": {"cell": {"a": 5.032, "b": 7.572, "c": 8.547, "alpha": 77.17, "beta": 77.73, "gamma": 87.36}, "sites": [["Ba", "1a", 0, 0, 0], ["Ba", "2i", 0.1211, 0.5798, 0.7341], ["Si", "2i", 0.2589, 0.1738, 0.5595], ["B", "2i", 0.3167, 0.7597, 0.296], ["B", "2i", 0.469, 0.3047, 0.9755], ["B", "2i", 0.4787, 0.0916, 0.253], ["O", "2i", 0.0287, 0.7267, 0.3888], ["O", "2i", 0.2003, 0.3242, 0.9943], ["O", "2i", 0.2786, 0.972, 0.6724], ["O", "2i", 0.2847, 0.1783, 0.3665], ["O", "2i", 0.3551, 0.6391, 0.1784], ["O", "2i", 0.3655, 0.9451, 0.2048], ["O", "2i", 0.4041, 0.7715, 0.8954], ["O", "2i", 0.4987, 0.7057, 0.4147]], "relaxed_in": "r²SCAN", "starting_structure": "a measured one from the Crystallography Open Database"}, "ground_state": {"method": "r²SCAN", "program": "our DFT code", "energy_above_hull_meV_per_atom": 0, "magnetic_order": "none"}, "notes_on_the_results": {"notes": ["Charges from +1 to −3 were calculated, in a supercell of 108 atoms whose images lie 10.6 Å apart. There, at one mean-value k-point, away from Γ, VASP relaxed 21 defect structures with PBEsol, and then, with r²SCAN, the best at each charge that the defect held. A relaxation stops, often at its first step in the second functional, once it is predicted to gain under 4 meV more in the first or 8 meV in the second, and that gain is counted. One that runs out of steps may have up to 50 meV left. The size correction (after Kumagai and Oba) uses a static permittivity of 7.6 to 8.7 by axis. Of three sites it is on the one that is lowest at a charge of +1, by 0.30 and 0.97 eV in PBEsol. Its other charges were started only there, and on another site its levels may differ.", "VASP then ran HSE06 on five of the defect's structures and on the perfect cell, with the atoms held. Those are the states that were stable in r²SCAN or might become so, and the hybrid hasn't tested any other charge. The valence-band top is the perfect cell's highest level, moved by r²SCAN's step from its k-point to the true top, and the gap of 7.4 eV is HSE06's by our DFT code.", "As the Fermi level rises through the gap, the defect's charge goes from +1 to −1, then −3. (+1/−1) lies 5.32 eV above the valence-band top and 2.05 eV below the conduction-band bottom. It takes more than one electron at once (negative U), and there the charge 0 lies 0.70 eV higher. (−1/−3) lies 6.82 eV above the valence-band top and 0.55 eV below the conduction-band bottom. It takes more than one electron at once, but there the charge −2 lies 0.01 eV higher, so near that a negative U isn't shown.", "Counting from the valence-band top, the study from r²SCAN's energies, in the same gap, has (+1/−1) at 5.28 eV; (−1/−2) at 6.75 eV; (−2/−3) at 7.01 eV.", "At a charge of +1, it has 4 O at 1.61 Å, where B had 4 O at 1.45 to 1.50 Å. At a charge of −1, it has 4 O at 1.70 to 1.76 Å, where B had 4 O at 1.45 to 1.50 Å, and lies 0.4 Å off the site, and one O atom has moved 0.9 Å off its site. At a charge of −3, it has 4 O at 1.65 to 1.78 Å, where B had 4 O at 1.45 to 1.50 Å, and lies 0.5 Å off the site, and 2 O atoms have moved 0.9 to 1.1 Å away from the defect's site.", "In the study in r²SCAN, the last electron at a charge of −3 is bound hardly more deeply, if at all, than one that traps itself in the perfect crystal, which gains perhaps 1.58 eV with its self-interaction avoided. So it may belong or pass to the host, and that charge may not be stable. HSE06 often makes so wide a gap too narrow, by a few tenths of an eV or, in the widest, by over 2 eV, so levels may lie further from one edge or both than is given, and one just inside the true gap may be missed."], "on_the_method": {"known_error": "This sort of defect wasn't checked systematically, but donors' levels deeper than 0.1 eV were 0.3 eV from measured ones on average, and anion vacancies' 0.5 eV."}}, "run_times": {"this_property": ["Our DFT code, r²SCAN single point (27 atoms, 36 k-points): 5 s on 16 vCPUs (AMD EPYC).", "Our DFT code, HSE06 single point with band energies (27 atoms, 24 k-points, bands at 3 k-points): 3.8 min on 16 vCPUs (Intel Xeon).", "Our DFT code, r²SCAN single point with band energies (27 atoms, 72 k-points, bands at 4 k-points): 12 s on 16 vCPUs (Intel Xeon).", "Our DFT code, r²SCAN DFPT Γ-point phonons, permittivity and Born charges with their ground state (27 atoms, 36 k-points, further k-points of its own for the field's response): 5 s on one H100 GPU.", "pydefect, finite-size charge corrections, 27 runs: 2 to 3 s each on 4 vCPUs, summing to 56 s.", "Its runs, timed or not, include those on the perfect crystal, and the semilocal search for the defect's structures."]}}